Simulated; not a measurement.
{"formula": "TaW", "space_group": "Cmmm", "property": "surface energy and work function", "of": {"face": "(1 1 0)", "termination": "half a plane of W, with Ta at 1.32 Å beneath it as cut"}, "method": {"name": "r²SCAN on a slab", "program": "dft", "known_error": "In our r²SCAN tests, work functions were 0.2 eV too low on average and up to 0.7 (37 faces of 16 crystals), and five elements' mean surface energies within 21% of measurement; compounds' are untested."}, "notes": ["The surface stress is rough: in our test on one face of a metal, it went from 0.8 to 1.9 N/m with the mesh and the thickness.", "The cut leaves half of one plane on each side, and a face that ends in a whole plane can have very different values.", "The slab is bare and stoichiometric. A learned potential (PET-OMat) chose its cut and starting positions, from which r²SCAN relaxed it. A reconstruction may have been missed, and no other thickness was tried.", "The values leave out spin–orbit coupling."], "values": {"surface_energy_J_per_m2": 3.35, "work_function_eV": 4.44, "tensile_surface_stress_averaged_over_directions_N_per_m": 3.5, "outer_atoms_move_out_from_slab_middle_A": {"W": -0.31}}, "structure": {"cell": {"a": 3.226, "b": 4.607, "c": 4.518}, "sites": [["Ta", "2a", 0, 0, 0], ["W", "2c", 0.5, 0, 0.5]], "relaxed_in": "r²SCAN", "starting_structure": "a calculated one from the Materials Project", "slab": {"atoms": 24, "thickness_A": 15.9, "surface_cell": {"a": 2.81, "b": 9.04, "gamma": 90.0}}}, "ground_state": {"method": "r²SCAN", "program": "dft", "energy_above_hull_meV_per_atom": 46, "magnetic_order": "none"}, "notes_on_the_results": {"notes": ["The cut breaks 31.5 Ta–W (2.78 to 3.23 Å), 15.7 Ta–Ta (2.81 to 3.23 Å) and 15.7 W–W (2.81 to 3.23 Å) bonds per nm², for the two new faces together.", "Another cut of this face gives 3.41 J/m², as the mean of its two sides.", "The remaining notes are on the crystal's structure and ground state.", "The crystal lies 46 meV per atom above another structure of this formula, one from OQMD in space group Imma."]}, "run_times": {"this_property": ["The learned potential PET-OMat, first guess at the structure, which DFT may not use (2 atoms): 7 s on 4 vCPUs (Intel Xeon).", "The learned potential PET-OMat, screening and relaxations of candidate slabs, 3 runs (at most 112 atoms): from 19 s (1 face) to 57 s (12 faces) on 16 vCPUs (AMD EPYC), summing to 1.7 min.", "r²SCAN relaxation in a fixed cell, 3 runs (cell with vacuum): from 40 s (6 atoms, 169 k-points, 4 steps) to 1.9 min (14 atoms, 96 k-points, 6 steps) on 4 vCPUs, summing to 3.5 min.", "r²SCAN relaxation in a fixed cell (12 atoms, 104 k-points, cell with vacuum, 6 steps): 21 s on 16 vCPUs (AMD EPYC).", "r²SCAN single point, 7 runs: from 11 s (2 atoms, 6,000 k-points) to 1.9 min (24 atoms, 120 k-points, cell with vacuum) on 4 vCPUs, summing to 4.5 min.", "r²SCAN single point (12 atoms, 240 k-points, cell with vacuum): 20 s on 16 vCPUs (AMD EPYC).", "Together these used 70 vCPU-minutes.", "These runs were for 4 cuts of its faces together."]}}